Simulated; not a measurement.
{"formula": "La3CoAlS7", "space_group": "P6_3", "property": "band gap and magnetic moments under pressure", "method": {"name": "r²SCAN, from cells of slightly less and more volume with the shape and atoms relaxed, at 0 K", "program": "dft", "known_error": "In our tests of r²SCAN on nine mostly stiff crystals without moments, the gap's dE/d ln V was on average 1.0 eV from the measured one and its dE/dP 7 meV per GPa, though a soft crystal's error per GPa can be many times that, and those tests say nothing of a magnet's slopes."}, "notes": ["The remaining notes are on the crystal's structure and ground state.", "r²SCAN can choose the wrong magnetic order, or give one to a crystal that really has none."], "caution": "Some of these results are doubtful; see the notes after them.", "values": {"gap_slope_with_pressure_meV_per_GPa": -44.8, "gap_slope_with_log_volume_eV": 2.59, "least_direct_gap_slope_with_log_volume_eV": 2.43, "log_moment_slope_with_log_volume": 0.1, "hydrostatic_bulk_modulus_GPa": 57.7}, "structure": {"cell": {"a": 10.153, "c": 6.127}, "sites": [["La", "6c", 0.1438, 0.3742, 0], ["Co", "2a", 0, 0, 0.292], ["Al", "2b", "1/3", "2/3", 0.4225], ["S", "2b", "1/3", "2/3", 0.7845], ["S", "6c", 0.0891, 0.2271, 0.5612], ["S", "6c", 0.1003, 0.5792, 0.2786]], "relaxed_in": "r²SCAN", "starting_structure": "a calculated one from the Materials Project"}, "ground_state": {"method": "r²SCAN", "program": "dft", "energy_above_hull_meV_per_atom": 7, "band_gap_eV": 0.83, "magnetic_order": "antiferromagnetic"}, "notes_on_the_results": {"notes": ["With 2% less and more volume (steps of 0.02 in ln V), and the shape and atoms relaxed, in the same magnetic order, the pressure changes by +1.21 and −1.10 GPa, which is a bulk modulus of 57.7 GPa. Each 1% of volume changes a by 0.22% and c by 0.55%.", "The r²SCAN gap changes by −53 meV when squeezed and by +51 meV when stretched, so dE/d ln V is 2.59 eV and dE/dP is −44.8 meV per GPa.", "The least direct gap changes by −49 meV when squeezed and by +48 meV when stretched, so its dE/d ln V is 2.43 eV and its dE/dP is −42.1 meV per GPa.", "The integral of the spin density's size, which is 0.25 μB per atom, changes by −0.21% when squeezed and by +0.18% when stretched, so d ln m/d ln V is 0.10.", "Its elastic constants didn't settle whether the structure is mechanically stable, and these results are for it with its symmetry kept.", "The remaining notes are on the crystal's structure and ground state.", "In its magnetic order, a distortion shifts atoms by up to 0.04 Å, which is averaged out in the structure that is given.", "Without a U, the gap in r²SCAN of a compound with moments on an open d shell can be several times too narrow."]}, "run_times": {"this_property": ["r²SCAN relaxation in a fixed cell, 5 runs (48 atoms, 36 k-points, spin-polarised): from 42 s (1 step) to 2.6 min (5 steps) on 16 vCPUs (AMD EPYC), summing to 7.6 min.", "r²SCAN single point with band energies, 3 runs (48 atoms, 36 k-points, bands at 14 k-points, spin-polarised): 56 to 80 s each on 16 vCPUs (AMD EPYC), summing to 3.5 min.", "Together these used 3.0 vCPU-hours."]}}